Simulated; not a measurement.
{"material": "amorphous SiO₂/largely crystalline HfO₂ with an oxide layer of 50% Ti and 50% U", "family": "dipole layers between amorphous silica and largely crystalline hafnia", "design": {"dopant": "U", "codopant": "Ti", "share": 50}, "added_cations_1e14_per_cm2": {"Ti": 3.63, "U": 3.63}, "method": "Learned potentials made this structure. NEP89 quenched the two films, and PET-MAD relaxed them, and then, with every mass set to 25 u, melted the middle of the stack at 5000 K, held it at 3200 K for 4.5 ps, cooled it to 1400 K in 9 ps and then to 100 K, and relaxed it. r²SCAN at 500 eV (PAW, Γ point, dipole correction) then relaxed it for up to 12 steps, towards 0.12 eV/Å. Atoms tagged 0 stayed where the potentials put them, and those tagged 2 moved as one body. The undoped stacks' and crystalline oxides' values were calculated beforehand in the DFT code, with the same PAW files. A threshold shift is the vacuum step of a blank, which is the same stack with a layer of HfO₂, less this stack's.", "check_against_measurements": "This method missed its check: for six elements, differences between mean shifts were 0.32 V off, where 0.25 was allowed and predicting no change gives 0.44. That supports a large change's direction, and not its size. The other quantities are unchecked. Measured with Ti alone, in other stacks: about +0.25 V for 1 nm of its oxide (Maeng et al., Applied Physics Letters 96, 082905, 2010). No measured shift was compared for U.", "limits": "There is no silicon channel, gate metal or fixed charge, and the layer was put at the interface by hand. The potentials have no explicit long-range electrostatics. PET-MAD's energies favour large dipoles more than r²SCAN's do, so it probably exaggerates differences between layers. The slab's free faces can set its gap. The melt's height is fixed by an assumed volume for each oxide, which the added thickness mostly repeats.", "note": "This is one small glass. Its step scatters from glass to glass by 0.6 to 1.2 V, depending on the layer, so only the mean of many is a prediction. A state's shares are as the DFT code divides it among the atoms, and another division would give other shares.", "zero_of_the_shifts": "The blank only adds HfO₂ to HfO₂, which should shift nothing, yet its vacuum step lies 0.26 ± 0.05 V from that of the stack with no layer, for an unknown cause. So the zero of these shifts is unsure by about that much, and those from the blank were mostly more negative than the measured ones. This layer's mean shift is negative from the blank and positive from the stack with no layer, so the calculation doesn't show which way it moves a threshold.", "threshold_shift_of_all_cells_V": {"mean": -0.193, "standard_error": 0.068, "cells": 116, "mean_from_the_stack_with_no_layer": 0.072}, "r2SCAN": {"vacuum_step_hafnia_less_silica_eV": -2.079, "slab_gap_eV": 1.639, "highest_filled_state_shares": {"O": 0.94, "Si": 0.05, "Hf": 0.0, "U": 0.01, "Ti": 0.0}, "lowest_empty_state_shares": {"O": 0.08, "Si": 0.0, "Hf": 0.0, "U": 0.91, "Ti": 0.0}, "threshold_shift_V": 1.194, "largest_force_left_eV_per_angstrom": 1.806, "dopants": {"Ti": {"effective_coordination_number": 4.33, "oxygen_bond_angstrom": 1.848, "share_of_its_oxygens_on_Si": 0.12, "share_of_its_oxygens_on_Hf": 0.53}, "U": {"effective_coordination_number": 4.32, "oxygen_bond_angstrom": 2.009, "share_of_its_oxygens_on_Si": 0.37, "share_of_its_oxygens_on_Hf": 0.16}}, "Si_O_Si_bridges": 43, "oxygens_on_one_Si": 11, "O_O_bonds": 0}, "structure_from_the_learned_potentials": {"cell_angstrom": [10.5, 10.5, 30.0], "elements": "O Si O O O O Si O O O Si O O Si O O Si Si Si O O Si O O O Si Si O Si O O O Si O O Si Si O O Si O Si O Si O O O O Si Si O O Si O O Si O O Si O O O O O O O Si O O O Si O O O Hf O O O O O Hf O O Hf O O Hf O O O Hf O O O Hf O O O Hf O Hf O O O O O O O O O O O Hf O O Hf Hf Hf O O Hf O O Hf Hf Hf Hf Hf Hf Hf O O O Hf Hf Hf O O O O O O Hf O O O U U O O O O O O Ti Ti Ti O U O O U O O O Ti O O O O O O", "tags": "0100100010110011011101001011001101001001100010000001001000010111011011111122122211121122122121122121112221121222221121222221212221111111211112121111111111111111111111111111", "positions_angstrom": [[7.891, 5.193, 6.501], [7.809, 2.432, 11.374], [6.822, 0.282, 8.23], [1.609, 0.13, 8.181], [1.59, 1.648, 10.588], [0.536, 1.276, 6.059], [8.693, 3.921, 7.165], [8.406, 7.182, 8.202], [2.951, 9.189, 12.303], [0.491, 7.145, 8.094], [9.233, 4.564, 10.26], [7.896, 1.75, 9.938], [2.058, 3.404, 5.551], [9.74, 7.282, 9.14], [9.63, 6.111, 10.291], [6.83, 8.725, 10.151], [4.563, 2.6, 8.439], [2.854, 7.787, 11.573], [5.335, 5.969, 11.49], [1.706, 1.559, 18.679], [5.439, 8.671, 7.934], [10.484, 2.081, 10.881], [3.94, 5.146, 5.412], [1.858, 6.798, 5.821], [0.036, 3.734, 10.756], [4.308, 0.776, 6.11], [1.902, 4.668, 15.674], [0.3, 10.003, 12.059], [6.03, 9.64, 9.084], [7.02, 7.79, 6.028], [4.131, 0.942, 12.38], [6.622, 6.816, 11.947], [7.302, 1.797, 8.496], [9.906, 8.53, 10.112], [4.41, 7.724, 5.666], [0.564, 7.515, 6.498], [6.804, 8.45, 11.759], [9.622, 7.086, 5.87], [4.414, 2.258, 5.362], [4.952, 1.395, 11.061], [9.034, 7.655, 15.872], [1.221, 1.483, 8.983], [6.127, 2.892, 8.537], [3.434, 6.524, 6.148], [5.153, 6.116, 9.869], [3.928, 3.719, 7.485], [5.436, 10.142, 5.753], [4.317, 1.161, 7.702], [8.194, 6.815, 6.621], [3.628, 3.622, 5.896], [8.135, 2.38, 7.212], [6.796, 1.602, 16.233], [0.884, 2.815, 6.48], [3.536, 6.479, 7.758], [10.136, 1.505, 9.355], [1.424, 10.497, 6.559], [8.848, 4.271, 8.725], [2.868, 0.084, 5.823], [5.616, 8.594, 6.317], [7.991, 4.061, 11.213], [0.703, 9.109, 6.24], [8.143, 8.945, 12.464], [9.509, 6.656, 13.103], [5.134, 0.083, 10.098], [10.112, 3.799, 6.391], [4.166, 2.448, 10.038], [3.617, 6.366, 9.344], [1.507, 2.741, 7.996], [2.764, 5.208, 10.155], [5.565, 9.197, 12.457], [4.226, 9.937, 12.986], [3.106, 7.802, 9.97], [9.869, 1.519, 16.792], [9.256, 1.856, 11.958], [10.065, 0.778, 23.109], [8.318, 10.162, 22.822], [4.584, 10.116, 17.547], [6.566, 9.84, 24.634], [8.316, 7.438, 22.63], [8.313, 2.188, 22.622], [1.066, 7.671, 20.509], [7.396, 9.622, 18.171], [7.016, 8.611, 20.519], [4.814, 8.692, 24.211], [10.106, 6.202, 21.045], [2.756, 5.035, 14.314], [1.314, 8.694, 24.214], [1.314, 4.915, 22.824], [6.032, 7.845, 16.182], [4.814, 10.163, 22.819], [8.314, 3.439, 24.208], [6.429, 3.4, 20.628], [8.315, 4.913, 22.822], [8.045, 5.17, 15.49], [8.254, 6.999, 20.488], [3.066, 2.147, 24.578], [3.069, 7.398, 24.587], [7.092, 3.794, 17.77], [6.565, 6.027, 23.113], [1.82, 9.107, 19.367], [3.236, 10.474, 19.143], [0.572, 8.644, 14.484], [4.812, 4.914, 22.823], [6.561, 7.399, 24.582], [6.564, 2.147, 24.576], [3.068, 6.626, 20.884], [2.629, 3.742, 20.319], [4.811, 7.439, 22.627], [9.042, 2.847, 14.673], [4.812, 2.188, 22.622], [10.061, 2.146, 24.581], [1.314, 10.164, 22.821], [3.064, 0.778, 23.107], [1.311, 7.441, 22.632], [3.027, 1.152, 20.945], [8.326, 2.672, 20.57], [8.316, 8.691, 24.213], [4.275, 8.698, 16.216], [3.063, 9.84, 24.634], [1.311, 2.191, 22.624], [4.813, 3.439, 24.208], [10.066, 9.838, 24.638], [10.062, 7.396, 24.59], [7.618, 7.807, 17.33], [10.064, 6.029, 23.116], [1.229, 2.274, 20.492], [1.313, 3.441, 24.21], [6.566, 0.776, 23.106], [3.063, 6.029, 23.115], [8.307, 10.138, 20.115], [1.116, 6.224, 19.029], [6.622, 6.655, 18.725], [6.973, 0.832, 21.048], [3.052, 5.588, 18.874], [5.012, 7.631, 20.356], [4.47, 2.822, 20.55], [6.564, 4.587, 24.636], [6.421, 6.12, 21.062], [8.033, 1.501, 18.934], [9.891, 1.034, 20.937], [4.428, 9.458, 20.28], [10.064, 4.586, 24.638], [6.316, 0.857, 17.917], [3.062, 4.587, 24.638], [6.312, 2.005, 11.8], [9.698, 8.669, 20.508], [2.688, 4.714, 12.243], [10.176, 8.352, 12.312], [9.878, 4.205, 17.541], [4.883, 4.528, 12.04], [8.295, 4.794, 19.921], [4.726, 4.488, 19.245], [9.086, 6.795, 18.549], [10.254, 3.525, 20.138], [6.528, 4.845, 19.213], [1.101, 1.664, 16.87], [9.386, 6.132, 14.917], [10.029, 9.33, 17.737], [8.358, 3.114, 16.313], [0.514, 5.55, 15.463], [4.188, 9.763, 14.577], [0.626, 8.754, 16.392], [1.909, 3.152, 12.684], [2.7, 5.061, 17.016], [1.608, 3.074, 15.819], [10.004, 5.158, 19.0], [4.772, 1.657, 18.996], [4.004, 6.763, 12.176], [1.856, 0.059, 16.488], [2.462, 7.873, 16.28], [1.522, 6.986, 12.009], [4.098, 7.224, 18.57]]}, "structure_after_r2SCAN": {"cell_angstrom": [10.5, 10.5, 30.0], "elements": "O Si O O O O Si O O O Si O O Si O O Si Si Si O O Si O O O Si Si O Si O O O Si O O Si Si O O Si O Si O Si O O O O Si Si O O Si O O Si O O Si O O O O O O O Si O O O Si O O O Hf O O O O O Hf O O Hf O O Hf O O O Hf O O O Hf O O O Hf O Hf O O O O O O O O O O O Hf O O Hf Hf Hf O O Hf O O Hf Hf Hf Hf Hf Hf Hf O O O Hf Hf Hf O O O O O O Hf O O O U U O O O O O O Ti Ti Ti O U O O U O O O Ti O O O O O O", "tags": "0100100010110011011101001011001101001001100010000001001000010111011011111122122211121122122121122121112221121222221121222221212221111111211112121111111111111111111111111111", "positions_angstrom": [[7.891, 5.193, 6.501], [7.771, 2.54, 11.374], [6.822, 0.282, 8.23], [1.609, 0.13, 8.181], [1.67, 1.716, 10.542], [0.536, 1.276, 6.059], [8.693, 3.921, 7.165], [8.406, 7.182, 8.202], [2.76, 9.393, 12.085], [0.491, 7.145, 8.094], [9.346, 4.5, 10.248], [7.883, 1.796, 9.952], [2.058, 3.404, 5.551], [9.74, 7.282, 9.14], [9.812, 6.039, 10.201], [6.611, 8.642, 10.217], [4.563, 2.6, 8.439], [2.61, 7.94, 11.457], [5.019, 6.096, 11.63], [0.812, 2.152, 18.302], [5.439, 8.671, 7.934], [10.47, 1.729, 11.021], [3.94, 5.146, 5.412], [1.858, 6.798, 5.821], [0.087, 3.591, 10.875], [4.308, 0.776, 6.11], [1.346, 5.054, 15.259], [0.137, 10.669, 11.718], [6.03, 9.64, 9.084], [7.02, 7.79, 6.028], [4.059, 1.095, 12.321], [6.305, 6.939, 12.153], [7.302, 1.797, 8.496], [9.754, 8.591, 10.089], [4.41, 7.724, 5.666], [0.564, 7.515, 6.498], [6.543, 8.552, 11.842], [9.622, 7.086, 5.87], [4.414, 2.258, 5.362], [4.931, 1.494, 11.032], [8.405, 7.834, 15.573], [1.221, 1.483, 8.983], [6.127, 2.892, 8.537], [3.434, 6.524, 6.148], [4.999, 6.184, 9.989], [3.928, 3.719, 7.485], [5.436, 10.142, 5.753], [4.317, 1.161, 7.702], [8.194, 6.815, 6.621], [3.628, 3.622, 5.896], [8.135, 2.38, 7.212], [5.752, 2.181, 15.983], [0.884, 2.815, 6.48], [3.536, 6.479, 7.758], [10.145, 1.4, 9.399], [1.424, 10.497, 6.559], [8.848, 4.271, 8.725], [2.868, 0.084, 5.823], [5.616, 8.594, 6.317], [8.034, 4.15, 11.176], [0.703, 9.109, 6.24], [7.927, 9.233, 12.33], [9.283, 7.11, 12.785], [5.163, 0.168, 10.092], [10.112, 3.799, 6.391], [4.129, 2.537, 10.018], [3.545, 6.49, 9.332], [1.507, 2.741, 7.996], [2.56, 5.352, 10.073], [5.331, 9.312, 12.594], [3.948, 10.109, 12.928], [3.001, 7.922, 9.878], [9.065, 2.312, 16.506], [9.127, 1.941, 12.046], [9.182, 1.511, 22.674], [7.435, 10.895, 22.387], [3.784, 10.589, 17.301], [5.683, 10.573, 24.199], [7.433, 8.171, 22.195], [7.43, 2.922, 22.188], [0.188, 8.276, 20.031], [6.63, 10.291, 17.92], [6.073, 9.334, 20.217], [3.931, 9.425, 23.776], [9.259, 6.898, 20.603], [2.164, 5.296, 13.874], [0.431, 9.427, 23.78], [0.431, 5.648, 22.39], [5.441, 8.392, 15.866], [3.931, 10.896, 22.384], [7.431, 4.172, 23.774], [5.584, 4.119, 20.133], [7.432, 5.646, 22.387], [7.566, 5.263, 14.534], [7.38, 7.712, 20.061], [2.183, 2.88, 24.143], [2.186, 8.131, 24.152], [6.152, 4.685, 17.164], [5.682, 6.76, 22.678], [0.826, 9.613, 18.608], [2.289, 11.083, 18.698], [-0.191, 9.265, 14.226], [3.929, 5.648, 22.388], [5.678, 8.132, 24.147], [5.681, 2.88, 24.141], [2.167, 7.301, 20.413], [1.789, 4.42, 19.866], [3.928, 8.172, 22.192], [7.69, 2.694, 14.257], [3.929, 2.922, 22.187], [9.178, 2.879, 24.146], [0.431, 10.897, 22.387], [2.181, 1.511, 22.672], [0.428, 8.174, 22.197], [2.116, 1.825, 20.52], [7.469, 3.415, 20.113], [7.433, 9.424, 23.778], [3.638, 8.985, 16.165], [2.18, 10.573, 24.2], [0.428, 2.924, 22.19], [3.93, 4.172, 23.773], [9.183, 10.571, 24.203], [9.179, 8.129, 24.156], [7.091, 8.533, 16.896], [9.181, 6.762, 22.681], [0.369, 2.972, 20.077], [0.43, 4.175, 23.776], [5.683, 1.509, 22.672], [2.18, 6.763, 22.68], [7.413, 10.837, 19.822], [0.304, 6.83, 18.508], [5.965, 7.431, 18.339], [6.02, 1.583, 20.603], [2.233, 6.162, 18.459], [4.17, 8.315, 19.964], [3.645, 3.498, 20.109], [5.681, 5.321, 24.201], [5.557, 6.828, 20.645], [7.143, 2.285, 18.498], [9.016, 1.773, 20.52], [3.258, 10.018, 19.976], [9.181, 5.32, 24.203], [5.422, 1.42, 17.666], [2.179, 5.321, 24.203], [6.247, 2.161, 11.759], [8.84, 9.402, 20.105], [2.311, 4.49, 11.918], [10.014, 8.877, 12.181], [8.86, 5.014, 16.988], [4.501, 4.624, 12.082], [7.444, 5.511, 19.433], [3.91, 5.162, 18.856], [8.413, 7.623, 18.214], [9.419, 4.213, 19.578], [5.698, 5.579, 18.68], [0.29, 2.153, 16.481], [8.876, 6.48, 14.476], [8.889, 9.997, 16.744], [7.385, 3.576, 15.823], [-0.004, 5.958, 15.085], [3.573, 9.974, 14.482], [-0.066, 9.138, 16.26], [2.054, 2.97, 12.852], [2.105, 5.499, 16.614], [0.947, 3.482, 15.458], [9.13, 5.815, 18.478], [3.806, 2.263, 18.592], [3.65, 6.88, 12.15], [1.008, 0.464, 16.273], [1.649, 8.299, 15.915], [1.15, 7.391, 11.812], [3.35, 7.818, 18.092]]}, "run_times": ["melt and quench of 2 cells with the learned potential PET-MAD, 64 runs (172 atoms): 2,239 to 7,518 s each on 4 vCPUs (AMD EPYC, Intel Xeon).", "r²SCAN relaxation, 127 runs (172 atoms): 419 to 7,161 s each on 16 vCPUs (AMD EPYC, Intel Xeon).", "HSE06 single point, 3 runs (172 atoms): 728 to 854 s each on 16 vCPUs (AMD EPYC)."]}